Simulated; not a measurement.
{"formula": "ZnInGaO4", "space_group": "R3m", "property": "point defect", "of": {"defect": "Cr on In's site"}, "method": {"name": "HSE06 supercell at one k-point, with the atoms relaxed from where r²SCAN left them after a search in PBEsol, and corrected for its size", "program": "VASP 6.6.1, with our DFT code for the band gap and the permittivities, and pydefect 0.10.1 for the correction", "known_error": "Twelve levels of V to Ni in five semiconductors, none an oxide or halide, lay 0.2 eV too near the valence band on average and up to 0.75; those tests had no relaxation in the hybrid. This method failed a later check on 3d metals on a host atom's site, though it would have passed without the cases in Ge. It missed 10 of 29 measured levels, and we allowed at most a fifth. With each missed one put at a band edge, it was off by 22% of the gap on average, and a guess of mid-gap by 22%. That leaves out 16 more, which it hadn't settled or hadn't been run for. Of the 14 in hosts other than Ge it missed 1, and was off by 9%, against that guess's 22%."}, "notes": ["Charges from +3 to −1 were calculated, in a supercell of 63 atoms whose images lie 9.9 Å apart. There, at one mean-value k-point, away from Γ, VASP relaxed 32 defect structures with PBEsol, and then, with r²SCAN, the best at each charge that the defect held. A relaxation stops, often at its first step in the second functional, once it is predicted to gain under 4 meV more in the first or 8 meV in the second, and that gain is counted. One that runs out of steps may have up to 50 meV left. The size correction (after Kumagai and Oba) uses a static permittivity of 9.4 to 13.0 by axis.", "Only the nearest neighbours are listed, so longer bonds may be left out.", "The remaining notes are on the crystal's structure and ground state.", "The gap of an oxide of Zn, Cd, In or tetravalent Sn in r²SCAN is often half the real one."], "caution": "Some of these results are doubtful; see the notes after them.", "structure": {"cell": {"a": 3.311, "c": 25.764}, "sites": [["Zn", "3a", 0, 0, 0], ["In", "3a", 0, 0, 0.2157], ["Ga", "3a", 0, 0, 0.4316], ["O", "3a", 0, 0, 0.0977], ["O", "3a", 0, 0, 0.3553], ["O", "3a", 0, 0, 0.5074], ["O", "3a", 0, 0, 0.9235]], "relaxed_in": "r²SCAN", "starting_structure": "a calculated one from the Materials Project"}, "values": {"stable_charges": null, "transition_levels": null}, "ground_state": {"method": "r²SCAN", "program": "our DFT code", "energy_above_hull_meV_per_atom": 22, "magnetic_order": "none"}, "notes_on_the_results": {"notes": ["The defect's levels aren't settled, since at a charge of −1 a run didn't finish or didn't settle. The study goes on without counting those runs of the defect, so none of the numbers below is settled. That leaves no calculated state at a charge of −1, though one there may be stable. It may lie far lower, so any formation energy below may be far too high, and any charge beyond those that were calculated is a guess.", "VASP then relaxed the perfect cell and four of the defect's structures in HSE06, on the same lattice. The perfect cell's atoms moved by up to 0.02 Å, which gained 0.02 eV, and the defect's structures were given the same moves beforehand. The valence-band top is the perfect cell's highest level, moved by r²SCAN's step from its k-point to the true top. The gap of 3.03 eV is HSE06's by our DFT code on r²SCAN's structure, plus the 0.02 eV by which relaxing widened it at the cell's k-point.", "As the Fermi level rises through the gap, the defect's charge goes from +1 to 0. (+1/0) lies 0.70 eV above the valence-band top and 2.33 eV below the conduction-band bottom.", "Counting from the valence-band top, the study from r²SCAN's energies, in HSE06's gap of 3.01 eV on r²SCAN's structure, has (+3/+2) at 0.03 eV; (+2/+1) at 0.45 eV; (+1/0) at 1.15 eV.", "At a charge of +1, with two unpaired electrons and 90% of the atoms' spin on one Cr, it has 6 O at 1.91 to 2.03 Å, where In had 6 O at 2.18 Å. At a charge of 0, with three unpaired electrons and 95% of the atoms' spin on one Cr, it has 6 O at 2.05 Å, where In had 6 O at 2.18 Å.", "The defect's own relaxation in HSE06 gained 0.20 eV at +3, 0.11 eV at +2, 0.01 eV at +1 and 0.01 eV at 0.", "At a charge of +1 the defect can capture an electron from the conduction-band bottom, which frees 2.33 eV. Its luminescence isn't settled, since its levels aren't, so these numbers are only for information. The atoms then move, by 1.4 amu^½ Å in mass-weighted distance, and give 0.94 eV to phonons, so the emission peaks at 1.38 eV. Of that relaxation, 0.32 eV is the correction for the cell's size, mostly for the ions' polarisation beyond it. The motion and its forces are only those within the cell. By the forces that set off that motion, the phonons' mean energy is 70 meV, and so the Huang–Rhys factor is 14. That makes the band 0.60 eV wide at half its height in the cold, and 0.65 eV at 300 K. The two states' parabolas cross 0.51 eV up, which is the classical barrier to capture without light. Any error in HSE06's gap passes into these energies.", "At a charge of +1 at least one starting structure didn't settle, or rearranged the whole cell, and is left out. Where Cr has a partly filled d or f shell, its levels are less sure, since its starting structures and spins come from semilocal functionals, and a hybrid too can misplace such a shell.", "No functional gave this defect settled charges or levels, so there are none to compare.", "Across a series of dopants on In's site in this crystal, r²SCAN, HSE06 and DD-RSH-CAM only partly agree on the trend of the levels that all three give as values. Among 10 dopants, 23 pairs of those levels have the same charges and lie at least 5% of the gap apart in some functional, and all three put 18 of these pairs in the same order. That leaves out any level that one of them doesn't settle, on which they may agree less. On whether a dopant can turn positive, negative, both or neither anywhere in the gap, they agree for 10 of the 11 whose stable charges all three give."]}, "run_times": {"this_property": ["Our DFT code, r²SCAN single point (7 atoms, 121 k-points): 4 s on 4 vCPUs (AMD EPYC).", "Our DFT code, HSE06 single point with band energies (7 atoms, 121 k-points, bands at 3 k-points): 31 s on 16 vCPUs (AMD EPYC).", "Our DFT code, r²SCAN single point with band energies (7 atoms, 432 k-points, bands at 4 k-points): 5 s on 4 vCPUs (AMD EPYC).", "Our DFT code, r²SCAN DFPT Γ-point phonons, permittivity and Born charges with their ground state (7 atoms, 256 k-points, further k-points of its own for the field's response): 15 s on 16 vCPUs (AMD EPYC).", "pydefect, finite-size charge corrections, 35 runs: 1 to 3 s each on 4 vCPUs (AMD EPYC), summing to 80 s.", "Its runs, timed or not, include those on the perfect crystal, and the semilocal search for the defect's structures."]}}